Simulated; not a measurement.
{"formula": "FeRhSi", "space_group": "P4/nmm", "property": "relaxed structure and formation energy", "method": {"name": "r²SCAN", "program": "dft", "known_error": "On magnetic metals in our tests, it missed measured formation enthalpies by 0.08 eV per atom and volumes by 2% on average. Its competing phases and elements may have used any of our builds. Put on one zero, their energies agreed within 0.13 meV per atom in nine of ten, but about one magnetic run in fifty ended in another state."}, "notes": ["A learned potential took the relaxation's first steps, and DFT finished it. No distortion of lower symmetry was looked for, except any that an order of spins or orbitals brings, so the crystal may be unstable against one.", "The hull is built from a list of measured and predicted phases of these elements, in the same method. Most of those were relaxed by a learned potential and then loosely by DFT, which in a few left the potential's cell as it was.", "In our tests the cohesive energies of 22 transition metals missed by 0.4 eV per atom on average, and a compound carries its elements' errors in proportion.", "The states at the Fermi level are averaged over about 0.1 eV.", "The formation energy is relative to ferromagnetic bcc Fe, fcc Rh and diamond Si.", "r²SCAN puts the magnetic metals Cr, Fe and Co too low in energy beside many of their compounds, so one that has been made can seem unstable, most of all where that element is among its competing phases. In our tests, the formation energies of CoSb, Co₂P, Zr₂Co, HfCo₂, FeGe, FeSi and Cr₃Si lay about 0.1 to 0.2 eV per atom above measured ones, but those of Pt's alloys with Cr or Fe (CrPt₃, FePt, FePt₃ and Fe₃Pt) lay about as far below.", "r²SCAN can give a metal moments that are too large, or that the real one lacks, and can choose the wrong order."], "structure": {"origin_choice": 2, "cell": {"a": 3.474, "c": 6.295}, "sites": [["Fe", "2a", 0.75, 0.25, 0], ["Rh", "2c", 0.25, 0.25, 0.3534], ["Si", "2c", 0.25, 0.25, 0.7246]], "relaxed_in": "r²SCAN", "before_relaxation": {"source": "a calculated one from the Alexandria database", "space_group": "P4/nmm", "origin_choice": 2, "cell": {"a": 3.491, "c": 6.318}, "sites": [["Fe", "2a", 0.75, 0.25, 0], ["Rh", "2c", 0.25, 0.25, 0.3541], ["Si", "2c", 0.25, 0.25, 0.7295]]}}, "values": {"formation_energy_eV_per_atom": -0.571, "energy_above_hull_meV_per_atom": 22, "cohesive_energy_eV_per_atom": 5.5, "band_gap_eV": 0.0, "states_at_fermi_level_per_eV_per_atom": 0.26, "unenhanced_sommerfeld_coefficient_mJ_per_K2_per_mol_of_atoms": 0.61, "density_g_per_cm3": 8.17, "volume_Å3_per_atom": 12.66, "magnetic_order": "antiferromagnetic", "kind_of_order_is_decided_in_this_method": true, "net_moment_μB_per_formula_unit": 0.0, "dimensions_of_bonding": 3, "is_polar": false, "nearest_neighbours_Å": {"Rh–Si": 2.34, "Fe–Si": 2.45}, "neighbours": {"Fe": "4 Si at 2.45 Å, 4 Fe at 2.46 Å and 4 Rh at 2.82 Å [cuboctahedron]", "Rh": "5 Si (1 at 2.34 and 4 at 2.51 Å), 4 Fe at 2.82 Å and 4 Rh at 3.07 Å", "Si": "5 Rh (1 at 2.34 and 4 at 2.51 Å) and 4 Fe at 2.45 Å"}, "shortest_distances_of_other_pairs_Å": {"Si–Si": 3.47}, "lowest_mixture_of_other_formulas": [{"formula": "Fe2RhSi", "space_group": "P4/nmm", "share_of_atoms": 0.667, "formation_energy_eV_per_atom": -0.466, "structure_is_from": "our own calculations"}, {"formula": "RhSi", "space_group": "Pnma", "share_of_atoms": 0.333, "formation_energy_eV_per_atom": -0.846, "structure_is_from": "the Materials Project"}], "energy_above_that_mixture_meV_per_atom": 22}, "notes_on_the_results": {"notes": ["Another structure of this formula, one built by analogy in space group Pnma, lies 92 meV per atom above the crystal.", "It has no gap, as the valence and conduction bands overlap, by at least 0.54 eV."]}, "run_times": {"relaxation_and_ground_state": ["The learned potential PET-OMat, first guess at the structure, which DFT may not use (6 atoms): 6 s on 4 vCPUs (AMD EPYC).", "r²SCAN single point, 11 runs: from 6 s (6 atoms, 128 k-points, spin-polarised) to 17 s (6 atoms, 1,152 k-points, spin-polarised) on 4 vCPUs (AMD EPYC), summing to 1.9 min.", "r²SCAN single point, 5 runs (spin-polarised): from 6 s (12 atoms, 250 k-points, light settings) to 15 s (24 atoms, 108 k-points, light settings) on 16 vCPUs (AMD EPYC), summing to 44 s.", "r²SCAN relaxation, 4 runs (spin-polarised): from 8 s (12 atoms, 256 k-points, 5 steps) to 22 s (12 atoms, 243 k-points, 8 steps) on 16 vCPUs (AMD EPYC), summing to 59 s.", "r²SCAN single point (12 atoms, 196 k-points, spin-polarised, light settings): 19 s on 4 vCPUs (AMD EPYC).", "r²SCAN single point with band energies, 3 runs (12 atoms, 576 k-points, spin-polarised): from 9 s (bands at 6 k-points) to 26 s (bands at 473 k-points) on 16 vCPUs (AMD EPYC), summing to 53 s.", "Together these used 51 vCPU-minutes."]}}